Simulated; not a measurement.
{"formula": "TlBeCrTe3", "space_group": "P2_1/m", "property": "magnetic ground state among collinear orders", "method": {"name": "r²SCAN+rVV10", "program": "dft", "known_error": "On insulators without a U in our tests, it told rightly whether a magnet has a net moment or is an antiferromagnet in 124 of 135, missed measured ordered moments by 0.4 μB on average, and gave an order to 9 of 22 that really have none. Its competing phases and elements may have used any of our builds. Put on one zero, their energies agreed within 0.13 meV per atom in nine of ten, but about one magnetic run in fifty ended in another state."}, "notes": ["The moments are spins alone, and a site's is that within a sphere whose radius is about 0.4 of its atom's shortest bond.", "A label such as Te1 counts that element's sites, in the structure's order.", "The values with spin–orbit coupling rest on a further run, with no atom moved and the spins started along c. All the others leave it out.", "Without a U, the gap in r²SCAN+rVV10 of a compound with moments on an open d shell can be several times too narrow.", "With spin–orbit coupling a gap in r²SCAN+rVV10 is usually too narrow, so it needn't be nearer the real one than the gap without."], "caution": "Some of these results are doubtful; see the notes after them.", "values": {"magnetic_order": "antiferromagnetic", "kind_of_order_is_decided_in_this_method": true, "net_moment_μB_per_formula_unit": 0.0, "site_moments_μB": {"Cr": [3.18, -3.18], "Te1": [0.15, -0.15], "Te3": [0.05, -0.05]}, "with_spin_orbit": {"sizes_of_spin_moments_μB": {"Cr": 3.19, "Te": {"from": 0.01, "to": 0.15}}}, "without_it_on_the_same_k_points": {"sizes_of_spin_moments_μB": {"Cr": 3.18, "Te": {"from": 0.01, "to": 0.15}}}, "list_of_orders": [{"order": "the ground state's order (spins opposed in none of the Cr–Cr pairs at 4.00 Å, none at 4.03 Å, all at 7.45 Å and none at 7.63 Å)", "energy_meV_per_magnetic_atom": -4.6}, {"order": "spins opposed in none of the Cr–Cr pairs at 4.00 Å, none at 4.03 Å, all at 7.45 Å and all at 7.63 Å", "energy_meV_per_magnetic_atom": -1.4}, {"order": "parallel spins", "energy_meV_per_magnetic_atom": 0}, {"order": "spins opposed in none of the Cr–Cr pairs at 4.00 Å, none at 4.03 Å, none at 7.45 Å and all at 7.63 Å", "energy_meV_per_magnetic_atom": 1.3}, {"order": "spins opposed in all of the Cr–Cr pairs at 4.00 Å, half at 4.03 Å, half at 7.45 Å and half at 7.63 Å", "energy_meV_per_magnetic_atom": 54}]}, "structure": {"cell": {"a": 8.306, "b": 4.008, "c": 10.822, "beta": 113.79}, "sites": [["Tl", "2e", 0.0202, 0.25, 0.2925], ["Be", "2e", 0.5259, 0.25, 0.6008], ["Cr", "2e", 0.4708, 0.25, 0.1511], ["Te", "2e", 0.3206, 0.25, 0.8778], ["Te", "2e", 0.669, 0.25, 0.4352], ["Te", "2e", 0.7478, 0.25, 0.8296]], "relaxed_in": "r²SCAN+rVV10", "starting_structure": "a calculated one from the Alexandria database"}, "ground_state": {"method": "r²SCAN+rVV10", "program": "dft", "energy_above_hull_meV_per_atom": 58}, "notes_on_the_results": {"notes": ["By their coarse meshes of k-points, the list's energies can be several meV off.", "Spins are parallel out to 6.95 Å, and opposed in all of the Cr–Cr pairs at 7.43 Å and in none at 7.64 Å. The spins form alternating (100) layers, 7.6 Å apart.", "This is the lowest state found from nine collinear starts. The list's distances and energies, per Cr, are from rougher runs with fewer k-points, on the structure relaxed from parallel spins. With the two compared states relaxed and with the full k-points, this state lies 4.6 meV per Cr below parallel spins. The list leaves out further states, from +45 up.", "The ground state's band edges weren't searched for again with spin–orbit coupling, so its gap with that may be too wide."]}}